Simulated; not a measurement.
{"formula": "MgHf12In3", "space_group": "P4/mmm", "property": "electric field gradients and quadrupole couplings", "method": {"name": "r²SCAN", "program": "dft", "known_error": "In our tests on 74 crystals, 83 quadrupole couplings of various elements lay typically 10% from the measured ones, and within 25% four times in five, though small ones can be far off."}, "notes": ["The gradients are for atoms at rest. Vzz is the tensor's principal value of largest size. A coupling is the size of eQVzz/h, for the isotope's tabulated quadrupole moment Q (Stone, IAEA, INDC(NDS)-0833, 2021). A site's number counts its element's sites in the structure's order.", "Spin–orbit coupling is left out, which can move the gradients at and beside Hf and In. In our tests it moved some heavy elements' by next to nothing, and Bi's in Bi₂Se₃ by over half."], "caution": "Some of these results are doubtful; see the notes after them.", "values": {"sites": {"Mg": {"Vzz_1e21_V_per_m2": -0.09, "asymmetry": 0.0, "isotope": "25Mg", "quadrupole_coupling_size_MHz": 0.434, "highest_NQR_line_MHz": 0.13}, "Hf1": {"Vzz_1e21_V_per_m2": -2.13, "asymmetry": 0.0, "isotope": "177Hf", "quadrupole_coupling_size_MHz": 173, "highest_NQR_line_MHz": 37.2}, "Hf2": {"Vzz_1e21_V_per_m2": -15.4, "asymmetry": 0.0, "isotope": "177Hf", "quadrupole_coupling_size_MHz": 1252, "highest_NQR_line_MHz": 268}, "Hf3": {"Vzz_1e21_V_per_m2": -13.3, "asymmetry": 0.0, "isotope": "177Hf", "quadrupole_coupling_size_MHz": 1081, "highest_NQR_line_MHz": 232}, "Hf4": {"Vzz_1e21_V_per_m2": -7.46, "asymmetry": 0.03, "isotope": "177Hf", "quadrupole_coupling_size_MHz": 608, "highest_NQR_line_MHz": 130}, "Hf5": {"Vzz_1e21_V_per_m2": -15.3, "asymmetry": 0.02, "isotope": "177Hf", "quadrupole_coupling_size_MHz": 1243, "highest_NQR_line_MHz": 266}, "In1": {"Vzz_1e21_V_per_m2": -0.12, "asymmetry": 0.0, "Vzz_axis": "along c", "isotope": "115In", "quadrupole_coupling_size_MHz": 2.16, "highest_NQR_line_MHz": 0.36}, "In2": {"Vzz_1e21_V_per_m2": 0.66, "asymmetry": 0.0, "Vzz_axis": "along c", "isotope": "115In", "quadrupole_coupling_size_MHz": 12.4, "highest_NQR_line_MHz": 2.06}}}, "structure": {"cell": {"a": 4.415, "c": 17.668}, "sites": [["Mg", "1a", 0, 0, 0], ["Hf", "1c", 0.5, 0.5, 0], ["Hf", "1d", 0.5, 0.5, 0.5], ["Hf", "2h", 0.5, 0.5, 0.2509], ["Hf", "4i", 0, 0.5, 0.125], ["Hf", "4i", 0, 0.5, 0.3751], ["In", "1b", 0, 0, 0.5], ["In", "2g", 0, 0, 0.2496]], "relaxed_in": "r²SCAN", "starting_structure": "a calculated one from the Alexandria database"}, "ground_state": {"method": "r²SCAN", "program": "dft", "energy_above_hull_meV_per_atom": 27, "magnetic_order": "none"}, "notes_on_the_results": {"notes": ["At In1, a coarser mesh of k-points changes the gradient by 10%.", "By Löwdin's projections, In1's p orbital along the axis of Vzz holds 0.88 electrons, and the two across it 0.88 each on average; In2's p orbital along the axis of Vzz holds 0.90 electrons, and the two across it 0.89 each on average. These counts move charge from anions to cations, so they compare only between sites with like neighbours, and to about 0.03 electron. In our tests an imbalance of under 0.2 electron followed the gradient poorly.", "At Mg, Hf1, Hf2, Hf3, Hf4 and Hf5, a coarser mesh of k-points may change the gradient by up to a quarter, or by 0.04 × 10²¹ V/m² where it is small."]}, "run_times": {"this_property": ["r²SCAN single point with electric field gradients (16 atoms, 600 k-points): 65 s on 16 vCPUs (Intel Xeon).", "r²SCAN single point with electric field gradients (16 atoms, 256 k-points): 2.0 min on 4 vCPUs (Intel Xeon).", "r²SCAN single point (16 atoms, 676 k-points): 79 s on 16 vCPUs (Intel Xeon).", "Together these used 46 vCPU-minutes."]}}